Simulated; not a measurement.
{"reaction": "[Co(CH₂N₅)₂(H₂O)₄] ⇌ [Co(CH₂N₅)₂(OH)(H₂O)]⁻ + 2 H₂O + H⁺", "what": "Loss of a proton from Co(II) with 2 × 5-aminotetrazolate, at a net charge of 0", "ligand": {"name": "5-aminotetrazolate", "as_a_neutral_molecule": "CH₃N₅", "SMILES_without_its_movable_protons,_and_with_its_donors_numbered": "Nc1[n-:1][n:2][n:3][n:4]1"}, "about": "An equilibrium in water at 25 °C and infinite dilution, of the sort that decides what wet etches, cleans and polishes dissolve and keep in solution. A complex here has one central atom, and is given in its lowest form found, with whatever number of bound waters that has. Ions and ligands are crossed to fill series, so many of these species would really precipitate, polymerise or react further, or form too slowly to be seen, and none of that is considered.", "series": ["Loss of a proton from M(II) with 2 × 5-aminotetrazolate, at a net charge of 0", "Loss of a proton from Co(II) with 2 × L, at a net charge of 0", "Loss of a proton from Co(II) with n × 5-aminotetrazolate, at a net charge of +2 − n", "Loss of a proton from Co(II) with 2 × 5-aminotetrazolate, at a net charge of q"], "method": {"solvent": "There are two models of the water, both inside a continuum. The fuller one gives each solute 12 explicit outer waters, beyond any that are bound to its centre. The other has no outer waters. The continuum has no hydrogen bonds, and hydrates small or highly charged ions too weakly, so without outer waters a reaction that neutralises charge is often too favourable by many powers of ten.", "structures": "The learned potential OrbMol-v2, with a cheap continuum and corrections from DFT, searched the number of bound waters, the donors, the protons' places, the shape and the conformation. The lowest forms were then relaxed in B3LYP-D4 by PySCF, in C-PCM water with SMD's radii, with def2-SVP on H to F, def2-TZVP on heavier atoms (less the main groups' f functions), and diffuse functions on N, chalcogens and halogens. They were ranked by their free energy in ωB97M-V, the main method, less 8 kJ/mol for each bound water, which is our estimate of its gain from outer waters. The lowest was given outer waters, as were any close second and any likely form with one or two more bound waters, which may last only among outer ones. The lowest of those was then taken, by that method and the potential's vibrations, or by DFT's own where those were in doubt. It's used in every method. The model with no outer waters uses the form from which that cluster was begun, which needn't be its own lowest. Except under its clusters, a species is described below as it is with no outer waters.", "outer_waters": "The learned potential searched about 250 arrangements of the outer waters on that form, and B3LYP-D4 relaxed the whole of the likeliest cluster in which the solute keeps its protons and ligands. Its vibrations are from one-sided differences of DFT's forces, less the potential's estimate of their anharmonic error. A solute X has the chemical potential of X(H₂O)₁₂, less that of (H₂O)₁₂ at a twelfth of the liquid's concentration. One minimum so stands for the liquid's many arrangements. Bound waters may come off as it relaxes, which leaves more than 12 outer ones, and those further ones are subtracted at water's own chemical potential. The solute's conformation isn't searched again among the waters, so it may keep an inner hydrogen bond that they would really open. A free ligand, or an ion with only water's ligands, usually has the mean of two or three independent searches. Any CCSD(T) value with outer waters is ωB97M-V's, plus what CCSD(T) changes in the reaction without them, in which each proton is for this counted as H₃O⁺ less H₂O. There is none if a species has another form among the waters.", "free_energies": "All methods share the terms for nuclear motion: a rigid rotor with B3LYP-D4's unscaled harmonic vibrations, from differences of its forces, with Grimme's free-rotor entropy for modes under about 100 cm⁻¹. Small imaginary wavenumbers, which waters' nearly free turns often give, count as real. The terms include the spin's multiplicity and the symmetry number, which for a complex and its clusters is that of its donors on the nearest ideal polyhedron, halved if it's chiral and its ligand isn't. A linear complex has the whole molecule's, if that is larger. Other forms, conformers and orbital degeneracy aren't counted. Solutes are at 1 mol/L, and water is the pure liquid.", "stand_ins": "So it searched again, with a closed-shell element standing in for the centre, for the forms and outer waters of [Co(CH₂N₅)₂(OH)(H₂O)]⁻. DFT relaxed both results with the real element, and the second was taken if it was clearly lower or a new form.", "energies": "Final energies are single points by PySCF, in the def2-TZVPD basis with density fitting, in SMD's continuum of water at 25 °C, with SMD18's radii for Br and I and at least 2 Å for each metal. Elements past Kr have def2's scalar-relativistic core potentials, and there is no other relativity, no spin–orbit coupling and no counterpoise correction. The second continuum is C-PCM, with 1.2 times the van der Waals radii (1.32 Å for H, and at least 2.4 Å for metals) and no surface tensions. The values in a vacuum are on the same structures. There most ions with two or more negative charges don't bind their last electrons, which only the basis holds in. Open shells are unrestricted. Several fillings of the centre's open shell were tried where its levels lie close.", "water": "With outer waters, a water molecule's chemical potential is the step from (H₂O)₁₂ to (H₂O)₁₃, by the means of about 16 searches of each. Without them, it's that of one molecule in the continuum, at 55.34 mol/L.", "protons": "With outer waters, the proton's chemical potential is calculated, as the step from (H₂O)₁₂ to H⁺(H₂O)₁₂. Without them it isn't calculated: its hydration free energy is −1112.5 kJ/mol, which Tissandier and colleagues derived from measurements (as given by Kelly, Cramer and Truhlar, J. Phys. Chem. B 111, 408).", "properties": "Charges, spins and Wiberg's bond orders are of ωB97M-V's orbitals in SMD, in intrinsic atomic orbitals that are built on the free atoms' Hartree–Fock orbitals. The frontier levels are that calculation's too, where the lowest empty one is often a diffuse state, and the dipole is about the centre of mass.", "tests": "Of 464 species that were searched again with twice the starts, 13 came out over 14 kJ/mol lower with outer waters, which is 2.5 powers of ten in a constant, and 13 as much higher. The largest fall was 25 kJ/mol. Of 925 searches of outer waters on ions that had several, 1 ended over 25 kJ/mol above their middle one, or the lower of two. Such a stray is left out, but wouldn't be noticed in a complex with a ligand, which nearly always has only one. In 189 reactions with no outer waters, ωB97M-V/def2-QZVPPD was 2.9 kJ/mol from the main method on average (4.2% of their free energies' mean size). In 189 reactions with no outer waters, ωB97M-V by Psi4 was 0.9 kJ/mol from the main method on average (1.3% of their free energies' mean size).", "runs": "The runs below include those on rival forms, whose warnings needn't apply to the forms that are used."}, "results": [{"model": "with 12 outer waters", "equation": "[Co(CH₂N₅)₂(H₂O)₄] ⇌ [Co(CH₂N₅)₂(OH)(H₂O)]⁻ + 2 H₂O + H⁺", "known_error": "Against 183 pKa values of complexes and oxoacids that were measured, or follow from measured constants, ωB97M-V's values with 12 outer waters were 1.6 powers of ten off on average (26% of their mean size), with a mean error of −0.3. The other methods' average misses were: PBE0-D3(BJ) 2.2, r²SCAN-D4 2.6, CCSD(T) 2.1 (on 81). Between like-charged cases that differ only in the ion or the ligand, the 1548 changes were off by 55% of their measured mean size, and 90% of the 1221 of a power of ten or more had the right sign. Within one oxidation state, the 563 changes were off by 80% of their measured mean size, and 85% of the 362 of a power of ten or more had the right sign. The check of ωB97M-V, whose marks were 2 powers of ten, 50% and 85%, was missed. For the 50 with this case's charges, the mean error was −1.0, with a standard deviation of 2.2. For the 8 with this ion, the mean error was −1.2, with a standard deviation of 1.1. Too few have this ligand to give an error for those.", "scatter": "Independent searches of one solute's outer waters scatter by about 6 kJ/mol, which here is a standard deviation of about 1.4 in the value.", "pKa": {"ωB97M-V": 11.7, "PBE0-D3(BJ)": 5.8, "r²SCAN-D4": 6.8}, "agreement": "The 3 methods agree in sign, and span 5.9, or 50% of ωB97M-V's value. They share the structures and the model of the water, whose errors aren't in that spread."}, {"model": "with no outer waters", "equation": "[Co(CH₂N₅)₂(H₂O)₄] ⇌ [Co(CH₂N₅)₂(OH)(H₂O)]⁻ + 2 H₂O + H⁺", "known_error": "Against 184 pKa values of complexes and oxoacids that were measured, or follow from measured constants, ωB97M-V's values with no outer waters were 3.7 powers of ten off on average (61% of their mean size), with a mean error of −1.6. The other methods' average misses were: PBE0-D3(BJ) 3.7, r²SCAN-D4 3.6, LC-ωPBE-D3(BJ) 3.8, CCSD(T) 4.3 (on 98). Between like-charged cases that differ only in the ion or the ligand, the 1583 changes were off by 91% of their measured mean size, and 87% of the 1256 of a power of ten or more had the right sign. Within one oxidation state, the 564 changes were off by 118% of their measured mean size, and 85% of the 363 of a power of ten or more had the right sign. The check of ωB97M-V, whose marks were 2 powers of ten, 50% and 85%, was missed. For the 51 with this case's charges, the mean error was −1.4, with a standard deviation of 3.9. For the 8 with this ion, the mean error was −1.5, with a standard deviation of 2.3. Too few have this ligand to give an error for those.", "pKa": {"ωB97M-V": 7.8, "PBE0-D3(BJ)": 8.5, "r²SCAN-D4": 7.7, "LC-ωPBE-D3(BJ)": 7.8}, "agreement": "The 4 methods agree in sign, and span 0.8, or 10% of ωB97M-V's value. They share the structures and the model of the water, whose errors aren't in that spread.", "in_another_continuum": {"ωB97M-V in C-PCM": 9.0}}], "free_energy's_parts_kJ_per_mol": {"ωB97M-V energy in a vacuum": 1465.8, "ωB97M-V SMD solvation": -185.1, "the protons' cited hydration": -1112.5, "B3LYP-D4 nuclear motion, with spin and symmetry": -123.8, "total with no outer waters": 44.3, "ωB97M-V change to the model with outer waters": 22.4, "total with 12 outer waters": 66.7}, "species": [{"species": "[Co(CH₂N₅)₂(H₂O)₄]", "spin": "quartet", "spins_tried": ["quartet"], "ωB97M-V_⟨S²⟩": 3.755, "coordination_number": 6, "shape": "octahedral", "opposite_each_other": ["H₂O and H₂O", "H₂O and ring N (like atom 1) of CH₂N₅", "H₂O and ring N (like atom 1) of CH₂N₅"], "bonds_to_the_centre": [{"donor": "ring N (like atom 1) of CH₂N₅", "B3LYP-D4_lengths_Å": [2.078, 2.088], "ωB97M-V_bond_orders": [0.23, 0.23]}, {"donor": "H₂O", "B3LYP-D4_lengths_Å": [2.159, 2.17, 2.175, 2.219], "ωB97M-V_bond_orders": [0.15, 0.14, 0.14, 0.12]}], "ωB97M-V_charges_e": {"Co": 1.39, "CH₂N₅, on average": -0.78, "H₂O, on average": 0.04}, "ωB97M-V_spin_on_the_centre": 2.78, "most_positive_proton": {"on": "O", "ωB97M-V_charge_e": 0.429, "B3LYP-D4_bond_length_Å": 0.97}, "ωB97M-V_levels_eV": {"highest filled": -8.862, "lowest empty": 0.679}, "ωB97M-V_dipole_D": 8.63, "ωB97M-V_SMD_solvation_energy_kJ_per_mol": -180.5, "B3LYP-D4_zero_point_energy_kJ_per_mol": 542.4, "symmetry_number": 2, "searched": {"relaxations by the learned potential": 308, "constitutions ranked by DFT": 32, "forms that DFT began to relax": 9}, "other_forms": [{"form": "[Co(CH₂N₅)₂(H₂O)₃]", "spin": "quartet", "shape": "trigonal bipyramidal", "donors": {"ring N (like atom 1) of CH₂N₅": 2, "H₂O": 3}, "free_energy_above_it_with_no_outer_waters_kJ_per_mol": {"ωB97M-V": 14.0, "PBE0-D3(BJ)": 8.2, "r²SCAN-D4": 12.9, "LC-ωPBE-D3(BJ)": 7.7}}], "B3LYP-D4_harmonic_wavenumbers_cm⁻¹": "49i 35 41 50 75 92 102 110 119 131 141 149 154 178 189 196 204 222 243 263 282 301 308 319 327 360 366 384 427 432 447 460 478 515 531 573 676 694 712 725 744 752 756 785 819 846 873 1053 1054 1108 1128 1134 1150 1160 1167 1189 1196 1309 1330 1480 1484 1541 1554 1570 1580 1582 1598 1614 1616 3332 3399 3410 3532 3576 3591 3628 3750 3798 3802 3803 3825", "B3LYP-D4_atoms_Å": "Co 0.000 0.000 0.000; N -0.923 2.779 -1.983; C -1.318 2.778 -0.649; N -1.178 1.706 0.145; N -1.645 2.085 1.350; N -2.026 3.325 1.282; N -1.839 3.799 0.035; H -1.444 2.078 -2.524; H -1.026 3.697 -2.414; N -2.793 0.253 -2.303; C -2.022 -0.888 -2.294; N -1.017 -1.124 -1.436; N -0.502 -2.315 -1.811; N -1.153 -2.757 -2.841; N -2.126 -1.890 -3.177; H -3.621 0.176 -2.891; H -3.025 0.610 -1.377; O 1.348 -1.686 0.037; O 1.442 0.935 1.405; O 1.164 0.939 -1.579; O -1.056 -0.666 1.775; H 0.913 -2.299 -0.604; H 1.400 -2.162 0.881; H 1.054 1.680 1.892; H 2.194 1.318 0.926; H 1.284 0.363 -2.350; H 0.620 1.701 -1.903; H -0.515 -1.066 2.474; H -1.401 0.172 2.149", "its_clusters_with_outer_waters": [{"hydrogen_bonds_given_to_the_outer_waters": 7, "hydrogen_bonds_taken_from_them": 8, "ωB97M-V_charge_on_them_e": -0.08, "B3LYP-D4_bonds_to_the_centre_Å": {"ring N (like atom 1) of CH₂N₅": [2.117, 2.122], "H₂O": [2.132, 2.183, 2.198, 2.199]}, "ωB97M-V_chemical_potential_less_that_with_no_outer_waters_kJ_per_mol": -10.4}], "the_first_cluster's_B3LYP-D4_atoms_Å": "Co 0.000 0.000 0.000; N -1.346 1.741 -2.749; C -1.391 2.394 -1.524; N -1.033 1.811 -0.365; N -1.215 2.752 0.572; N -1.628 3.845 0.000; N -1.757 3.663 -1.318; H -2.005 0.953 -2.762; H -1.555 2.373 -3.522; N -3.340 -0.291 -1.493; C -2.521 -1.394 -1.457; N -1.292 -1.414 -0.913; N -0.828 -2.660 -1.115; N -1.714 -3.341 -1.767; N -2.797 -2.585 -2.005; H -4.278 -0.498 -1.829; H -3.362 0.236 -0.617; O 1.350 -1.705 0.195; O 1.615 1.066 1.041; O 0.966 0.416 -1.931; O -0.916 -0.442 1.874; H 0.793 -2.482 -0.020; H 1.713 -1.807 1.099; H 1.292 1.747 1.687; H 2.168 1.551 0.384; H 1.355 -0.394 -2.355; H 0.274 0.795 -2.525; H -0.494 -0.102 2.703; H -1.831 -0.077 1.857; O 1.263 5.355 2.043; H 1.525 5.159 1.113; H 0.349 5.711 1.955; O 2.302 -1.805 -2.598; H 2.231 -2.048 -1.658; H 1.921 -2.564 -3.103; O 0.403 0.402 4.128; H 1.210 -0.072 3.839; H 0.526 1.323 3.812; O 0.467 2.828 2.769; H -0.288 2.795 2.129; H 0.844 3.732 2.627; O -3.358 0.757 1.457; H -3.048 1.678 1.496; H -4.100 0.712 2.079; O 2.433 -0.956 2.669; H 2.358 -0.162 2.085; H 3.374 -1.041 2.881; O -0.642 -5.476 -3.141; H -1.112 -4.791 -2.592; H -0.324 -6.137 -2.508; O -1.383 6.145 1.548; H -1.983 6.070 2.305; H -1.574 5.347 0.986; O 2.756 2.266 -1.116; H 3.660 2.114 -1.428; H 2.178 1.618 -1.593; O 1.795 4.796 -0.624; H 2.164 3.907 -0.838; H 2.391 5.426 -1.055; O 1.374 -3.888 -4.140; H 1.018 -3.541 -4.971; H 0.662 -4.480 -3.787; O -5.076 -3.495 -3.305; H -5.652 -3.852 -2.613; H -4.266 -3.178 -2.822"}, {"species": "[Co(CH₂N₅)₂(OH)(H₂O)]⁻", "spin": "quartet", "spins_tried": ["quartet"], "ωB97M-V_⟨S²⟩": 3.756, "coordination_number": 4, "shape": "tetrahedral", "bonds_to_the_centre": [{"donor": "ring N (like atom 1) of CH₂N₅", "B3LYP-D4_lengths_Å": [2.005, 2.023], "ωB97M-V_bond_orders": [0.28, 0.27]}, {"donor": "OH", "B3LYP-D4_lengths_Å": [1.908], "ωB97M-V_bond_orders": [0.37]}, {"donor": "H₂O", "B3LYP-D4_lengths_Å": [2.077], "ωB97M-V_bond_orders": [0.17]}], "ωB97M-V_charges_e": {"Co": 1.35, "CH₂N₅, on average": -0.85, "H₂O": 0.1, "OH": -0.74}, "ωB97M-V_spin_on_the_centre": 2.74, "most_positive_proton": {"on": "O", "ωB97M-V_charge_e": 0.44, "B3LYP-D4_bond_length_Å": 0.972}, "ωB97M-V_levels_eV": {"highest filled": -8.512, "lowest empty": 0.78}, "ωB97M-V_dipole_D": 10.99, "ωB97M-V_SMD_solvation_energy_kJ_per_mol": -304.0, "B3LYP-D4_zero_point_energy_kJ_per_mol": 375.0, "symmetry_number": 1, "searched": {"relaxations by the learned potential": 616, "constitutions ranked by DFT": 64, "forms that DFT began to relax": 18}, "other_forms": [{"form": "[Co(CH₂N₅)₂(OH)(H₂O)₂]⁻", "spin": "quartet", "shape": "trigonal bipyramidal", "donors": {"ring N (like atom 2) of CH₂N₅": 1, "ring N (like atom 1) of CH₂N₅": 1, "OH": 1, "H₂O": 2}, "free_energy_above_it_with_no_outer_waters_kJ_per_mol": {"ωB97M-V": 6.3, "PBE0-D3(BJ)": 7.4, "r²SCAN-D4": -2.6, "LC-ωPBE-D3(BJ)": 10.1}}, {"form": "[Co(CH₂N₅)₂(OH)(H₂O)₂]⁻", "spin": "quartet", "shape": "trigonal bipyramidal", "donors": {"ring N (like atom 2) of CH₂N₅": 2, "H₂O": 2, "OH": 1}, "free_energy_above_it_with_no_outer_waters_kJ_per_mol": {"ωB97M-V": 10.4, "PBE0-D3(BJ)": 11.9, "r²SCAN-D4": 0.2, "LC-ωPBE-D3(BJ)": 14.7}}], "B3LYP-D4_harmonic_wavenumbers_cm⁻¹": "18 30 48 61 78 99 104 132 143 154 157 160 236 243 272 312 324 340 391 404 418 448 461 499 580 609 623 669 678 718 758 760 772 777 1036 1046 1111 1117 1119 1132 1158 1160 1184 1193 1324 1329 1476 1482 1548 1561 1586 1618 1633 3382 3412 3619 3622 3742 3804 3817", "B3LYP-D4_atoms_Å": "Co 0.000 0.000 0.000; N 1.533 2.857 -0.964; C 1.141 2.798 0.345; N 0.484 1.753 0.886; N 0.237 2.101 2.169; N 0.719 3.285 2.380; N 1.295 3.765 1.259; H 2.277 3.519 -1.165; H 1.634 1.941 -1.413; N 0.372 -0.607 3.500; C -0.129 -1.578 2.680; N -0.290 -1.458 1.345; N -0.759 -2.659 0.921; N -0.863 -3.445 1.943; N -0.481 -2.810 3.071; H 0.260 0.363 3.185; H 0.188 -0.749 4.489; O -1.921 0.232 -0.755; O 1.310 -0.066 -1.386; H -2.351 -0.577 -1.081; H 1.103 -0.679 -2.106; H -2.034 0.891 -1.460", "forms_compared_with_outer_waters": {"about": "Each is from its own search, and as DFT left it. Their free energies are by ωB97M-V and the learned potential's vibrations, and are unsure by about 10 kJ/mol. ", "forms": [{"form": "[Co(CH₂N₅)₂(OH)(H₂O)]⁻", "spin": "quartet", "shape": "tetrahedral", "donors": {"ring N (like atom 1) of CH₂N₅": 2, "H₂O": 1, "OH": 1}, "free_energy_kJ_per_mol": 0}, {"form": "[Co(CH₂N₅)₂(OH)(H₂O)₂]⁻", "spin": "quartet", "shape": "trigonal bipyramidal", "donors": {"ring N (like atom 2) of CH₂N₅": 1, "ring N (like atom 1) of CH₂N₅": 1, "OH": 1, "H₂O": 2}, "free_energy_kJ_per_mol": 1}, {"form": "[Co(CH₂N₅)₂(OH)(H₂O)₃]⁻", "spin": "quartet", "shape": "octahedral", "donors": {"ring N (like atom 2) of CH₂N₅": 1, "ring N (like atom 1) of CH₂N₅": 1, "OH": 1, "H₂O": 3}, "free_energy_kJ_per_mol": 2}]}, "its_clusters_with_outer_waters": [{"hydrogen_bonds_given_to_the_outer_waters": 5, "hydrogen_bonds_taken_from_them": 8, "ωB97M-V_charge_on_them_e": -0.32, "B3LYP-D4_bonds_to_the_centre_Å": {"ring N (like atom 1) of CH₂N₅": [2.019, 2.03], "OH": [1.931], "H₂O": [2.028]}, "ωB97M-V_chemical_potential_less_that_with_no_outer_waters_kJ_per_mol": -13.1}], "the_first_cluster's_B3LYP-D4_atoms_Å": "Co 0.000 0.000 0.000; N 2.136 2.462 -0.921; C 1.441 2.658 0.247; N 0.502 1.819 0.719; N 0.016 2.401 1.837; N 0.627 3.525 2.026; N 1.528 3.728 1.045; H 3.029 2.966 -0.978; H 2.190 1.471 -1.188; N 0.042 -0.065 3.554; C -0.408 -1.154 2.866; N -0.477 -1.254 1.524; N -0.911 -2.510 1.273; N -1.083 -3.125 2.398; N -0.782 -2.319 3.421; H -0.125 0.841 3.101; H -0.169 -0.069 4.559; O -1.692 0.022 -1.117; O 1.537 -0.378 -1.106; H -1.891 -0.927 -1.346; H 1.345 -1.069 -1.763; H -1.585 0.515 -1.980; O 3.054 -1.637 0.596; H 3.967 -1.684 0.277; H 2.539 -1.107 -0.101; O -1.011 -2.847 6.114; H -1.923 -3.121 6.294; H -0.963 -2.728 5.123; O -0.508 -0.165 6.510; H -0.748 -1.123 6.470; H -1.335 0.290 6.727; O 4.655 4.123 -1.045; H 4.254 4.785 -0.430; H 4.704 4.575 -1.900; O -1.872 -2.653 -1.434; H -1.603 -2.776 -0.495; H -1.033 -2.793 -1.931; O 3.375 5.727 0.796; H 2.645 5.051 0.920; H 2.942 6.500 0.405; O 1.486 -3.829 -0.063; H 0.646 -3.598 0.373; H 2.107 -3.119 0.230; O 2.924 -0.027 2.893; H 2.953 -0.599 2.094; H 1.987 -0.046 3.181; O -1.360 1.379 -3.393; H -0.712 2.117 -3.243; H -0.939 0.807 -4.053; O 0.357 3.435 -2.903; H 0.864 3.696 -3.686; H 1.036 3.123 -2.250; O 0.693 -2.884 -2.508; H 1.059 -3.314 -1.693; H 0.945 -3.459 -3.245; O -2.042 -5.756 2.670; H -1.711 -4.831 2.550; H -2.489 -5.967 1.838"}], "run_times": ["a search by a learned potential (OrbMol-v2, with a cheap continuum), with single points and forces by B3LYP-D4 in C-PCM water in PySCF, 2 runs (28 to 29 atoms): 2,458 to 2,588 s each on 16 vCPUs (AMD EPYC, Intel Xeon).", "relaxation of the likeliest forms by B3LYP-D4 in C-PCM water, in PySCF, 3 runs (28 to 29 atoms): 2,637 to 3,163 s each on 16 vCPUs (AMD EPYC, Intel Xeon).", "a search by a learned potential (OrbMol-v2, with a cheap continuum), with single points by B3LYP-D4 in C-PCM water in PySCF (3 atoms): 18 s on 8 vCPUs (AMD EPYC).", "relaxation of the likeliest forms by B3LYP-D4 in C-PCM water, in PySCF (3 atoms): 17 s on 4 vCPUs (AMD EPYC).", "vibrations by B3LYP-D4 in C-PCM water, in PySCF (3 atoms): 5 s on 4 vCPUs (AMD EPYC).", "def2-TZVPD single points in PySCF, in four functionals in SMD water, and in ωB97M-V also in C-PCM and a vacuum (3 atoms): 11 s on 4 vCPUs (AMD EPYC).", "def2-TZVPD single points in PySCF, in four functionals in SMD water, and in ωB97M-V also in C-PCM and a vacuum, 10 runs (22 to 29 atoms): 861 to 1,806 s each on 8 vCPUs (AMD EPYC, Intel Xeon).", "vibrations by B3LYP-D4 in C-PCM water, in PySCF, 4 runs (25 to 29 atoms): 1,102 to 1,615 s each on 32 vCPUs (AMD EPYC).", "a search of outer waters by a learned potential (OrbMol-v2, with a cheap continuum), 4 runs (58 to 65 atoms): 734 to 2,200 s each on 32 vCPUs (AMD EPYC, Intel Xeon).", "relaxation with outer waters by B3LYP-D4 in C-PCM water, in PySCF, 7 runs (58 to 65 atoms): 1,361 to 4,737 s each on 32 vCPUs (AMD EPYC, Intel Xeon).", "vibrations with outer waters by B3LYP-D4 in C-PCM water, in PySCF, 12 runs (58 to 65 atoms): 2,137 to 3,800 s each on 32 vCPUs (AMD EPYC).", "def2-TZVPD single points in PySCF, in three functionals in SMD water (65 atoms): 1,444 s on 60 vCPUs (Intel Xeon).", "a search by a learned potential (OrbMol-v2, with a cheap continuum and a closed-shell stand-in for the centre), with single points and forces by B3LYP-D4 in C-PCM water in PySCF (28 atoms): 3,128 s on 16 vCPUs (AMD EPYC).", "vibrations by B3LYP-D4 in C-PCM water, in PySCF (22 atoms): 1,053 s on 16 vCPUs (AMD EPYC).", "a search for forms with more bound waters by a learned potential (OrbMol-v2, with a cheap continuum), with single points by B3LYP-D4 in C-PCM water in PySCF (28 atoms): 162 s on 16 vCPUs (AMD EPYC).", "a search of outer waters by a learned potential (OrbMol-v2, with a cheap continuum), with a closed-shell stand-in for the centre, 3 runs (58 to 64 atoms): 918 to 1,985 s each on 32 vCPUs (AMD EPYC, Intel Xeon).", "def2-TZVPD single points in PySCF, in three functionals in SMD water, 3 runs (58 to 64 atoms): 1,560 to 2,388 s each on 32 vCPUs (AMD EPYC, Intel Xeon)."]}